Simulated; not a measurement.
{"material": "amorphous Ge₅₀S₂₇Te₂₃", "nominal_atomic_percent": {"Ge": 50.0, "S": 27.0, "Te": 23.0}, "how_its_cells_were_made": "A learned potential (a NEP) cooled 6 melts of about 100 atoms (starting temperature 1200 K) at 0.7 K/ps, under 0.3 GPa, and another, PET-MAD, annealed them. VASP, in r²SCAN+rVV10 without spin, then relaxed each glass's atoms and volume at 0 K. The melts were cooled under a load, which was chosen to bring six trial glasses near their measured densities. So fast a quench leaves more disorder than a real glass has, and the composition may really crystallise or unmix.", "cell": "Number 2 of 6. One cell's values scatter about the glass's.", "atoms_in_the_cell": {"Ge": 50, "S": 27, "Te": 23}, "structure": {"method": "A learned potential's quench, last relaxed in r²SCAN+rVV10 by our DFT code.", "cubic_cell_side_angstrom": 13.872, "positions_angstrom": {"Ge": [[2.36, 8.37, 2.93], [8.41, 2.28, 13.11], [4.47, 8.54, 0.13], [9.52, 3.53, 1.02], [7.4, 1.95, 8.93], [9.27, 2.05, 3.01], [6.41, 8.12, 9.78], [3.07, 0.3, 4.51], [13.28, 1.43, 13.5], [13.49, 6.85, 1.06], [1.95, 4.88, 12.36], [3.81, 0.37, 0.53], [13.64, 11.37, 3.23], [11.49, 0.22, 4.94], [8.3, 13.64, 13.34], [13.83, 12.11, 10.37], [11.71, 4.8, 12.04], [9.21, 5.6, 7.6], [6.94, 8.97, 13.57], [7.57, 7.91, 7.02], [8.44, 5.76, 1.19], [10.6, 9.32, 5.95], [6.07, 1.85, 4.52], [12.17, 5.94, 9.4], [7.4, 10.56, 7.29], [13.78, 8.65, 5.84], [2.42, 8.7, 10.95], [11.25, 7.89, 0.67], [10.1, 2.63, 5.38], [3.72, 12.97, 9.99], [5.22, 12.17, 11.87], [6.49, 4.12, 5.43], [0.03, 12.14, 7.02], [2.17, 6.74, 7.64], [4.4, 5.42, 5.03], [13.61, 1.61, 4.93], [5.52, 12.81, 8.14], [13.26, 8.98, 8.32], [6.0, 13.54, 5.71], [9.85, 13.33, 6.9], [13.86, 7.9, 10.66], [11.18, 1.59, 9.67], [8.27, 6.99, 12.9], [2.84, 5.91, 3.01], [0.94, 1.84, 7.21], [2.0, 1.02, 10.14], [0.62, 4.87, 2.36], [10.64, 10.67, 11.71], [6.7, 8.4, 3.45], [5.09, 1.64, 12.57]], "S": [[10.48, 7.38, 12.49], [0.67, 5.85, 9.33], [5.03, 12.28, 0.2], [11.61, 4.01, 0.45], [6.65, 0.16, 11.57], [4.58, 12.57, 4.21], [5.14, 10.69, 7.42], [0.83, 8.74, 1.32], [6.42, 3.31, 13.31], [13.8, 6.19, 12.73], [7.77, 6.5, 10.79], [8.62, 1.49, 6.89], [3.18, 9.88, 12.73], [4.23, 9.43, 2.19], [11.31, 7.81, 8.04], [6.6, 6.27, 2.4], [2.66, 0.28, 6.68], [10.01, 6.97, 2.25], [8.7, 8.25, 5.01], [0.76, 6.62, 5.74], [3.96, 2.24, 3.81], [12.36, 11.92, 5.13], [13.15, 0.26, 7.84], [12.08, 8.54, 4.35], [7.7, 12.32, 8.79], [12.4, 11.09, 8.61], [7.11, 1.45, 2.58]], "Te": [[1.81, 10.22, 4.78], [4.2, 6.86, 10.61], [7.16, 10.36, 11.39], [3.99, 2.77, 10.49], [2.28, 10.82, 9.27], [6.65, 4.47, 8.04], [9.23, 3.24, 10.78], [10.67, 13.43, 11.97], [3.04, 4.28, 6.92], [0.95, 0.12, 2.99], [8.11, 12.05, 5.09], [5.01, 7.87, 5.76], [13.34, 2.66, 11.05], [1.48, 3.12, 0.58], [13.26, 10.33, 12.35], [11.55, 3.9, 7.77], [1.69, 13.76, 12.67], [8.92, 4.98, 4.91], [12.74, 3.95, 4.05], [3.79, 5.97, 0.43], [10.74, 10.57, 0.6], [10.82, 0.01, 2.38], [8.11, 10.31, 1.64]]}}, "density": {"method": "The volume that VASP's r²SCAN+rVV10 gave after the learned potential's quench.", "known_error": "It was about 4% under the measured density in 32 chalcogenide glasses and films.", "g_per_cm3": 4.62}, "thermal_conductivity": {"method": "Calculated by the harmonic theory of Allen and Feldman, in r²SCAN+rVV10 without spin, by our plane-wave PAW DFT code. That relaxed the cell's atoms again at its volume, to 0.003 eV/Å, and found its force constants by perturbation theory, at 300 eV and Γ. They were interpolated to 4×4×4 wavevectors. The long-ranged forces of the Born charges are left out in this cell, where the filled and empty levels at that k-point, which may be a defect's, lie within 0.5 eV, and the levels there are smeared by 0.05 eV. A mode's diffusivity sums its couplings to the others by the heat flux, and we gave that sum's delta function a Gaussian's standard deviation of 0.45 meV, which is four spacings of the lower half of the modes. The modes have Bose–Einstein statistics, and the structure is frozen at every temperature. Anharmonicity, the long free paths of sound waves, any electrons' heat and a film's interfaces are left out.", "known_error": "It usually reads low, and it failed its check on changes. For about 35 chalcogenide glasses and films at room temperature, it gave a median of about 0.75 of the measured value, and 0.6 to 1.15 for eight in ten. Most bulk selenides read about 0.7, as did Ge₂Sb₂Te₅, the best-measured film, while one laboratory's films and two Te-rich glasses mostly read high. It followed the changes among bulk Ge–Ga–Se glasses, but among like tellurides it did worse than assuming none. Other temperatures are unchecked, and many such glasses soften or crystallise below 600 K.", "at_300_k_w_per_m_k": 0.192, "along_x_y_and_z_at_300_k_w_per_m_k": [0.217, 0.19, 0.169], "by_temperature_w_per_m_k": {"100 K": 0.171, "150 K": 0.183, "200 K": 0.188, "250 K": 0.191, "300 K": 0.192, "400 K": 0.194, "500 K": 0.194, "600 K": 0.195}}, "run_times": ["r²SCAN+rVV10 relaxation, perturbation theory and Allen–Feldman sums in our DFT code (100 atoms): 696 s on 16 vCPUs (AMD EPYC)."]}